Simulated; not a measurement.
{"formula": "ThPoS", "space_group": "Pnma", "property": "relaxed structure and formation energy", "method": {"name": "r²SCAN+rVV10", "program": "our DFT code", "known_error": "On compounds with a large volume per atom in our tests, it missed measured formation enthalpies by 0.06 eV per atom and volumes by 1.7% on average."}, "notes": ["A learned potential took the relaxation's first steps, and DFT finished it. No distortion of lower symmetry was looked for, except any that an order of spins or orbitals brings, so the crystal may be unstable against one.", "The hull is built from a list of measured and predicted phases of these elements, in the same method. Most of those were relaxed by a learned potential and then loosely by DFT, which in a few left the potential's cell as it was.", "In our tests the cohesive energies of Th to Cm missed by up to 1 eV per atom.", "Without spin–orbit coupling, which lowers free atoms of Tl, Pb, Bi and Po, the cohesive energy is too high.", "The density takes Po's mass number as 209.", "Our list of phases has no other structure of this formula, so none was compared.", "Nearly all the compounds of Po from which the hull is built are copies of like elements' compounds, so a missing competing phase is likelier than usual.", "Without spin–orbit coupling, the gap in r²SCAN+rVV10 of a compound of Pb, Bi or Po can be far wider than the real one, as it is in PbTe and Bi₂Te₃.", "With spin–orbit coupling a gap in r²SCAN+rVV10 is usually too narrow, so it needn't be nearer the real one than the gap without."], "caution": "Some of these results are doubtful; see the notes after them.", "values": {"formation_energy_eV_per_atom": -1.771, "energy_above_hull_meV_per_atom": 0, "cohesive_energy_eV_per_atom": 5.73, "band_gap_eV": 0.4, "gap_is_direct": false, "least_direct_gap_eV": 0.41, "density_g_per_cm3": 9.54, "volume_Å3_per_atom": 27.45, "magnetic_order": "none", "formation_energy_with_spin_orbit_eV_per_atom": -1.709, "band_gap_with_spin_orbit_eV": 0.0, "states_at_fermi_level_with_spin_orbit_per_eV_per_atom": 0.02, "dimensions_of_bonding": 3, "is_polar": false, "nearest_neighbours_Å": {"Th–S": 2.85, "Th–Po": 3.34}, "neighbours": {"Th": "4 S (1 at 2.85, 2 at 2.88 and 1 at 3.08 Å) and 5 Po (2 at 3.34, 1 at 3.35 and 2 at 3.44 Å)", "Po": "5 Th (2 at 3.34, 1 at 3.35 and 2 at 3.44 Å)", "S": "4 Th (1 at 2.85, 2 at 2.88 and 1 at 3.08 Å)"}, "shortest_distances_of_other_pairs_Å": {"Po–Po": 3.76}, "lowest_mixture_of_other_formulas": [{"formula": "ThPo2", "space_group": "Immm", "share_of_atoms": 0.5, "formation_energy_eV_per_atom": -1.073, "structure_is_by_analogy": true}, {"formula": "ThS2", "space_group": "Pnma", "share_of_atoms": 0.5, "formation_energy_eV_per_atom": -2.329, "structure_is_from": "the Materials Project"}], "energy_above_that_mixture_meV_per_atom": -70}, "structure": {"cell": {"a": 7.971, "b": 4.53, "c": 9.123}, "sites": [["Th", "4c", 0.2056, 0.25, 0.1194], ["Po", "4c", 0.4743, 0.25, 0.8372], ["S", "4c", 0.3532, 0.25, 0.4312]], "relaxed_in": "r²SCAN+rVV10", "before_relaxation": {"source": "a guess, made by putting other elements into another crystal's structure, with its cell estimated from like compounds, by learned potentials and a fit to DFT's volumes", "space_group": "Pnma", "cell": {"a": 7.921, "b": 4.513, "c": 9.162}, "sites": [["Th", "4c", 0.2086, 0.25, 0.1195], ["Po", "4c", 0.4753, 0.25, 0.8347], ["S", "4c", 0.3517, 0.25, 0.4316]]}}, "notes_on_the_results": {"notes": ["The values with spin–orbit coupling rest on a further run, with no atom moved. All the others leave it out. In our tests on ThN and ThTe, the coupling raised the formation energy by 0.01 eV per atom in our DFT code, but by 0.06 and 0.03 in VASP. The states at the Fermi level that it has with the coupling are averaged over about 0.1 eV.", "With a gap as narrow as this crystal's, r²SCAN+rVV10 can put the wrong valley lowest, as it does in Ge.", "Through its 4 S, Th shares edges with 2 Th, and corners with 8 Th (Th–S–Th 103 to 119°). That count leaves out Po.", "The formation energy is relative to fcc Th, simple cubic Po and orthorhombic S₈.", "The relaxed crystal is itself among the listed phases, one built by analogy with a form of UTeS.", "Polonium and thorium have no stable isotopes, so this crystal is radioactive.", "No moments survive from a start with parallel spins.", "The band gap is indirect, from Γ to a point near k = (0.07, 0, 0). At their nearest, the two edges' k-points lie 0.06 Å⁻¹ apart. The least direct gap lies at Γ. Here k is in the reciprocal axes of the conventional cell.", "With spin–orbit coupling it has no gap, as the valence and conduction bands touch."]}, "run_times": {"relaxation_and_ground_state": ["The learned potential PET-MAD, first guess at the structure, which DFT may not use (12 atoms): 12 s on 4 vCPUs (AMD EPYC).", "Our DFT code, r²SCAN+rVV10 single point, 4 runs (12 atoms): from 40 s (32 k-points) to 1.9 min (45 k-points, spin-polarised) on 4 vCPUs (Intel Xeon), summing to 4.7 min.", "Our DFT code, r²SCAN+rVV10 relaxation (12 atoms, 60 k-points, 7 steps): 89 s on 16 vCPUs (Intel Xeon).", "Our DFT code, r²SCAN+rVV10 single point with band energies (12 atoms, 72 k-points, bands at 102 k-points): 24 s on 16 vCPUs (Intel Xeon).", "Our DFT code, r²SCAN+rVV10 single point with band energies, 2 runs (12 atoms, 72 k-points): 47 s (bands at 7 k-points) and 55 s (bands at 4 k-points) on 4 vCPUs (Intel Xeon).", "Our DFT code, r²SCAN+rVV10+SOC single point with band energies, 2 runs (12 atoms, 32 k-points): 1.9 min (bands at 13 k-points) and 9.5 min (with a search for the band edges over many further k-points) on 16 vCPUs (Intel Xeon).", "Our DFT code, r²SCAN+rVV10+SOC single point with density of states (12 atoms, 72 k-points, 576-point k-mesh for the density of states): 4.9 min on 16 vCPUs (Intel Xeon).", "Together these used 5.3 vCPU-hours."]}}